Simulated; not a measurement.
{"formula": "Cd2InBi5", "space_group": "Cm", "property": "relaxed structure and formation energy", "method": {"name": "r²SCAN+rVV10", "program": "dft", "known_error": "On compounds with a large volume per atom in our tests, it missed measured formation enthalpies by 0.06 eV per atom and volumes by 1.7% on average. Its competing phases and elements may have used one too. Put on one zero, their energies agreed within 0.13 meV per atom in nine of ten, but about one magnetic run in fifty ended in another state."}, "notes": ["The values with spin–orbit coupling rest on a further run, with no atom moved. All the others leave it out.", "The hull is built from a list of measured and predicted phases of these elements, in the same method. Most of those were relaxed by a learned potential and then loosely by DFT, which in a few left the potential's cell as it was.", "Without spin–orbit coupling, which lowers free atoms of Tl, Pb, Bi and Po, the cohesive energy is too high.", "The states at the Fermi level are averaged over about 0.1 eV.", "A label such as Cd1 counts that element's sites, in the structure's order.", "The formation energy is relative to hcp Cd, fcc In and rhombohedral Bi.", "Our list of phases has no other structure of this formula, so none was compared."], "values": {"formation_energy_eV_per_atom": 0.095, "energy_above_hull_meV_per_atom": 105, "cohesive_energy_eV_per_atom": 2.16, "band_gap_eV": 0.0, "states_at_fermi_level_per_eV_per_atom": 0.4, "unenhanced_sommerfeld_coefficient_mJ_per_K2_per_mol_of_atoms": 0.94, "density_g_per_cm3": 9.72, "volume_Å3_per_atom": 29.58, "magnetic_order": "none", "formation_energy_with_spin_orbit_eV_per_atom": 0.098, "band_gap_with_spin_orbit_eV": 0.0, "states_at_fermi_level_with_spin_orbit_per_eV_per_atom": 0.41, "dimensions_of_bonding": 3, "is_polar": true, "nearest_neighbours_Å": {"Cd–Cd": 2.88, "Cd–Bi": 3.06, "Cd–In": 3.29}, "neighbours": {"Cd1": "1 Cd at 2.88 Å, 7 Bi at 3.14 to 3.61 Å and 2 In at 3.29 and 3.73 Å", "Cd2": "1 Cd at 2.88 Å, 7 Bi (5 at 3.06 to 3.12 and 2 at 3.79 Å) and 1 In at 3.32 Å", "In": "3 Cd (1 at 3.29, 1 at 3.32 and 1 at 3.73 Å) and 7 Bi at 3.32 to 3.45 Å", "Bi1": "2 Cd at 3.06 and 3.19 Å, 6 Bi (2 at 3.27, 2 at 3.55 and 2 at 3.69 Å) and 1 In at 3.32 Å", "Bi2": "3 Cd (1 at 3.11, 1 at 3.33 and 1 at 3.61 Å), 5 Bi at 3.19 to 3.69 Å and 1 In at 3.37 Å", "Bi3": "3 Cd (1 at 3.12, 1 at 3.14 and 1 at 3.79 Å), 3 Bi (1 at 3.19, 1 at 3.27 and 1 at 3.41 Å) and 2 In at 3.33 and 3.45 Å"}, "lowest_mixture_of_other_formulas": [{"formula": "Bi", "share_of_atoms": 0.5}, {"formula": "InBi", "space_group": "F-43m", "share_of_atoms": 0.25, "formation_energy_eV_per_atom": -0.04, "structure_is_from": "the Materials Project"}, {"formula": "Cd", "share_of_atoms": 0.25}], "energy_above_that_mixture_meV_per_atom": 105}, "structure": {"cell": {"a": 9.249, "b": 9.614, "c": 7.018, "beta": 130.67}, "sites": [["Cd", "2a", 0, 0, 0], ["Cd", "2a", 0.3493, 0, 0.5149], ["In", "2a", -0.0027, 0, 0.5293], ["Bi", "2a", 0.3997, 0, 0.1251], ["Bi", "4b", 0.1781, 0.3301, 0.9829], ["Bi", "4b", 0.219, 0.2859, 0.5695]], "relaxed_in": "r²SCAN+rVV10", "before_relaxation": {"source": "a calculated one from the Alexandria database", "space_group": "Cm", "cell": {"a": 9.463, "b": 9.676, "c": 7.055, "beta": 130.88}, "sites": [["Cd", "2a", 0, 0, 0], ["Cd", "2a", 0.3591, 0, 0.5058], ["In", "2a", 0, 0, 0.5241], ["Bi", "2a", 0.4074, 0, 0.1077], ["Bi", "4b", 0.1763, 0.3265, 0.9852], ["Bi", "4b", 0.2208, 0.2859, 0.5652]]}}, "notes_on_the_results": {"notes": ["DFT reaches this structure both by itself and after a learned potential has taken the relaxation's first steps. No distortion of lower symmetry was looked for, except any that an order of spins or orbitals brings, so the crystal may be unstable against one.", "The InBi in the mixture lies 13 meV per atom below a measured form, which is in space group P4/nmm (COD 9008957).", "No moments survive from a start with parallel spins."]}, "run_times": {"relaxation_and_ground_state": ["The learned potential PET-MAD, first guess at the structure, which DFT may not use (8 atoms): 14 s on 4 vCPUs (Intel Xeon).", "r²SCAN+rVV10 single point, 3 runs (8 atoms): from 15 s (128 k-points, light settings) to 27 s (45 k-points, spin-polarised) on 4 vCPUs (AMD EPYC), summing to 67 s.", "r²SCAN+rVV10 single point, 2 runs (8 atoms): 12 s (128 k-points, spin-polarised, light settings) and 17 s (392 k-points) on 16 vCPUs (AMD EPYC).", "r²SCAN+rVV10 relaxation, 2 runs (8 atoms): 11 s (60 k-points, 6 steps) and 53 s (168 k-points, 17 steps) on 16 vCPUs (AMD EPYC).", "r²SCAN+rVV10 single point with band energies (8 atoms, 192 k-points, bands at 303 k-points): 25 s on 16 vCPUs (AMD EPYC).", "r²SCAN+rVV10 single point with density of states (8 atoms, 80 k-points, 640-point k-mesh for the density of states): 13 s on 16 vCPUs (AMD EPYC).", "r²SCAN+rVV10+SOC single point with density of states (8 atoms, 80 k-points, 640-point k-mesh for the density of states): 93 s on 16 vCPUs (AMD EPYC).", "Together these used 65 vCPU-minutes."]}}